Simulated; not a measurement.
{"formula": "MgSiAsP", "space_group": "Cc", "property": "surface energy and band edges", "of": {"face": "(1 1 0)", "terminations": ["half a plane of As, with Mg at 0.72 Å beneath it as cut", "half a plane of As, with Mg at 0.63 Å beneath it as cut"]}, "method": {"name": "r²SCAN on a slab, with HSE06 for the band edges that are marked so", "program": "dft", "known_error": "We haven't tested such a face's values against measurement."}, "notes": ["The cut leaves half of one plane on each side, and a face that ends in a whole plane can have very different values.", "The cut breaks 5.8 Mg–As (2.61 to 2.62 Å), 2.9 Mg–P (2.55 Å) and 2.9 Si–As (2.35 to 2.36 Å) bonds per nm², for the two new faces together.", "The slab's two sides differ, so its energy and stress are their means, and any pair of numbers is in the order of the terminations.", "The slab is bare and stoichiometric. A learned potential (PET-OMat) chose its cut and starting positions, from which r²SCAN relaxed it, with its middle held. A reconstruction may have been missed.", "The remaining notes are on the crystal's structure and ground state.", "The gap in r²SCAN is typically 20 to 30% too narrow, by our tests."], "caution": "Some of these results are doubtful; see the notes after them.", "structure": {"cell": {"a": 8.232, "b": 8.232, "c": 6.594, "beta": 127.78}, "sites": [["Mg", "4a", 0, 0.1317, 0], ["Si", "4a", 0.0118, 0.3802, 0.4996], ["As", "4a", 0.1519, 0.1429, 0.7494], ["P", "4a", 0.1127, 0.3969, 0.2502]], "relaxed_in": "r²SCAN", "starting_structure": "a calculated one from the Open Quantum Materials Database", "slab": {"atoms": 64, "thickness_A": 20.4, "surface_cell": {"a": 6.64, "b": 10.52, "gamma": 82.1}}}, "values": {"mean_surface_energy_J_per_m2": 0.89, "ionisation_energy_eV": null, "electron_affinity_eV": null, "mean_tensile_surface_stress_averaged_over_directions_N_per_m": 1.3, "outer_atoms_move_out_from_slab_middle_A": [{"As": 0.24}, {"As": -0.3}]}, "ground_state": {"method": "r²SCAN", "program": "dft", "energy_above_hull_meV_per_atom": 2, "magnetic_order": "none"}, "notes_on_the_results": {"notes": ["Once relaxed, the slab seems to have an electric field inside, which tilts its levels from one face to the other. So its levels are unreliable, and aren't given as values.", "Relaxing forms new As–As bonds of 2.53 Å.", "It moves Mg atoms by up to 1.9 Å, so the values are of a face that has rearranged, and may no longer end as it was cut."]}, "run_times": {"this_property": ["The learned potential PET-OMat, first guess at the structure, which DFT may not use (8 atoms): 14 s on 4 vCPUs (Intel Xeon).", "The learned potential PET-OMat, screening and relaxations of candidate slabs, 3 runs (at most 128 atoms): from 68 s (1 face) to 4.4 min (13 faces) on 16 vCPUs, summing to 6.8 min.", "r²SCAN relaxation in a fixed cell, 10 runs (cell with vacuum): from 18 s (24 atoms, 9 k-points, 5 steps) to 1.9 min (64 atoms, 12 k-points, 8 steps) on 16 vCPUs (AMD EPYC), summing to 8.3 min.", "r²SCAN single point, 9 runs: from 9 s (8 atoms, 80 k-points) to 35 s (24 atoms, 12 k-points, cell with vacuum) on 4 vCPUs (AMD EPYC), summing to 2.8 min.", "r²SCAN single point, 24 runs: from 19 s (48 atoms, 6 k-points, cell with vacuum) to 3.1 min (32 atoms, 100 k-points, cell with vacuum) on 16 vCPUs (AMD EPYC), summing to 20 min.", "r²SCAN single point with band energies, 5 runs (cell with vacuum): from 59 s (40 atoms, 12 k-points, bands at 20 k-points) to 2.2 min (64 atoms, 15 k-points, bands at 22 k-points) on 16 vCPUs (AMD EPYC), summing to 8.0 min.", "r²SCAN single point with band energies, 2 runs (8 atoms, bands at 1 k-point): 7 s (60 k-points) and 8 s (45 k-points) on 4 vCPUs (AMD EPYC).", "HSE06 single point with band energies (8 atoms, 60 k-points, bands at 4 k-points): 22 s on 16 vCPUs (AMD EPYC).", "HSE06 single point, 5 runs (cell with vacuum): from 83 s (24 atoms, 4 k-points) to 18 min (48 atoms, 6 k-points) on 16 vCPUs (AMD EPYC), summing to 56 min.", "Together these used 27 vCPU-hours.", "These runs were for 7 cuts of its faces together."]}}